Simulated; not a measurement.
{"material": "amorphous SiO₂/largely crystalline HfO₂ with an oxide layer of Te, at 10.9×10¹⁴ cations/cm²", "family": "thinner and thicker dipole layers between amorphous silica and largely crystalline hafnia", "design": {"dopant": "Te", "codopant": null, "share": 50, "cations": 12}, "added_cations_1e14_per_cm2": {"Te": 10.88}, "method": "Learned potentials made this structure. NEP89 quenched the two films, and PET-MAD relaxed them, and then, with every mass set to 25 u, melted the middle of the stack at 5000 K, held it at 3200 K for 4.5 ps, cooled it to 1400 K in 9 ps and then to 100 K, and relaxed it. r²SCAN at 500 eV (PAW, Γ point, dipole correction) then relaxed it for up to 12 steps, towards 0.12 eV/Å. Atoms tagged 0 stayed where the potentials put them, and those tagged 2 moved as one body. The undoped stacks' and crystalline oxides' values were calculated beforehand in the DFT code, with the same PAW files. A threshold shift is the vacuum step of a blank, which is the same stack with a layer of HfO₂, less this stack's. The blank's layer has as many cations as this one. What HSE06 adds to the blank is taken from a blank with eight. No cell was tested for whether bonds still join the silica to the hafnia.", "check_against_measurements": "At this dose the method failed its check. With La, Al and Y, mean shifts from the blank were 0.37 V off, where predicting no shift gives 0.29, though the three came out in the measured order. From the stack with no layer, which wasn't the check's zero, they were 0.20 V off. The measured values were interpolated or scaled from other doses, and the other elements and quantities are unchecked at this one. No measured shift was compared for Te.", "limits": "There is no silicon channel, gate metal or fixed charge, and the layer was put at the interface by hand. The potentials have no explicit long-range electrostatics. PET-MAD's energies favour large dipoles more than r²SCAN's do, so it probably exaggerates differences between layers. The slab's free faces can set its gap. The melt's height is fixed by an assumed volume for each oxide, which the added thickness mostly repeats.", "note": "This is one small glass. Its step scatters from glass to glass by 0.6 to 1.2 V, depending on the layer, so only the mean of many is a prediction. A state's shares are as the DFT code divides it among the atoms, and another division would give other shares.", "zero_of_the_shifts": "The blank only adds HfO₂ to HfO₂, which should shift nothing, yet its vacuum step lies 0.41 ± 0.05 V from that of the stack with no layer, for an unknown cause. So the zero of these shifts is unsure by about that much, and those from the blank were mostly more negative than the measured ones.", "threshold_shift_of_all_cells_V": {"mean": -0.941, "standard_error": 0.08, "cells": 128, "mean_from_the_stack_with_no_layer": -0.531}, "r2SCAN": {"vacuum_step_hafnia_less_silica_eV": 0.398, "slab_gap_eV": 2.364, "highest_filled_state_shares": {"O": 0.95, "Si": 0.0, "Hf": 0.04, "Te": 0.0}, "lowest_empty_state_shares": {"O": 0.44, "Si": 0.03, "Hf": 0.01, "Te": 0.53}, "threshold_shift_V": -2.227, "largest_force_left_eV_per_angstrom": 0.348, "dopants": {"Te": {"effective_coordination_number": 3.36, "oxygen_bond_angstrom": 1.93, "share_of_its_oxygens_on_Si": 0.39, "share_of_its_oxygens_on_Hf": 0.39}}, "Si_O_Si_bridges": 41, "oxygens_on_one_Si": 14, "O_O_bonds": 0}, "structure_from_the_learned_potentials": {"cell_angstrom": [10.5, 10.5, 32.0], "elements": "O Si O O O O Si O O O Si O O O Si O O Si O Si O Si O O O Si O Si Si O Si Si O O O O Si O O O O O Si O O O O O Si Si Si Si O O O O O O O O Si O O Si Si Si O O Si O Si O O Hf O Hf Hf Hf Hf O Hf O Hf Hf O O Hf O Hf O Hf O Hf O O Hf O O O Hf O Hf O O O O O O O O O O Hf O O O O O O O O O O O Hf Hf Hf O Hf O O Hf O O O O Hf O Hf O Hf O O O O O Te O Te O O Te Te O O O O Te O Te O O Te O Te O Te O O O O O O O O O Te O Te Te", "tags": "010100001001101001000101011101000010001111011110110101011011111010010011112211221221121212112222111112212221122121222111122212211112121112222121111111111111111111111111111111111111", "positions_angstrom": [[2.121, 7.28, 5.326], [6.332, 9.303, 9.931], [10.264, 1.556, 8.061], [3.841, 8.67, 17.323], [2.691, 8.242, 7.816], [8.355, 8.876, 6.881], [4.831, 10.38, 6.21], [0.05, 10.174, 6.1], [7.808, 1.463, 11.325], [6.27, 8.581, 8.449], [0.687, 0.964, 6.837], [4.112, 0.14, 12.54], [1.192, 2.141, 10.023], [10.127, 7.461, 5.697], [1.695, 7.705, 11.407], [0.096, 8.623, 8.113], [5.405, 4.219, 6.476], [5.327, 4.526, 9.966], [1.073, 3.748, 7.666], [0.381, 2.865, 8.82], [3.674, 9.359, 5.631], [10.498, 4.203, 11.299], [3.021, 3.514, 5.803], [7.872, 9.372, 10.581], [0.8, 4.905, 5.342], [3.491, 8.961, 15.772], [4.197, 4.811, 12.919], [7.087, 3.919, 14.998], [0.868, 6.426, 5.91], [2.646, 3.119, 17.127], [1.425, 3.586, 6.091], [3.498, 0.993, 8.432], [4.831, 1.484, 5.736], [4.603, 10.494, 7.802], [5.911, 0.413, 10.028], [6.742, 6.724, 6.719], [9.913, 8.779, 6.651], [4.023, 2.496, 8.035], [3.317, 0.723, 10.01], [0.48, 7.666, 12.482], [1.803, 1.089, 12.215], [4.816, 8.783, 14.883], [6.857, 8.356, 6.963], [3.75, 4.423, 10.411], [1.536, 4.523, 11.774], [10.108, 3.997, 9.729], [5.909, 6.911, 13.226], [1.055, 6.288, 7.529], [3.071, 5.065, 11.726], [5.76, 5.387, 12.745], [1.317, 7.613, 8.419], [8.505, 0.006, 11.577], [0.813, 2.128, 5.688], [2.282, 9.192, 11.313], [2.126, 0.716, 7.58], [5.185, 2.832, 18.4], [5.551, 2.293, 12.214], [6.137, 9.443, 5.967], [6.056, 3.061, 9.846], [1.222, 7.21, 9.961], [2.924, 0.167, 11.464], [2.891, 6.678, 11.793], [5.753, 6.704, 17.725], [5.452, 5.758, 7.089], [6.302, 1.773, 10.821], [3.242, 7.932, 6.298], [4.287, 6.706, 6.483], [5.283, 8.432, 10.786], [4.372, 2.923, 6.492], [5.309, 5.519, 8.696], [0.507, 1.521, 11.361], [10.488, 9.431, 16.437], [7.803, 2.005, 22.781], [0.816, 5.641, 21.146], [2.614, 3.39, 24.653], [4.364, 4.804, 25.139], [6.06, 3.274, 22.513], [9.534, 3.208, 22.503], [4.364, 10.051, 25.152], [6.118, 5.916, 24.858], [7.804, 5.921, 21.142], [9.613, 3.386, 24.657], [0.864, 4.802, 25.139], [2.675, 3.463, 22.512], [9.231, 2.068, 20.74], [2.614, 0.664, 24.856], [9.651, 8.556, 22.576], [4.363, 8.678, 26.624], [2.672, 8.572, 22.576], [7.86, 3.429, 26.611], [8.76, 10.286, 17.704], [7.634, 0.898, 18.974], [9.615, 2.136, 26.241], [2.613, 8.638, 24.669], [4.36, 3.432, 26.609], [0.865, 10.05, 25.152], [4.163, 2.092, 22.208], [8.246, 0.37, 15.872], [4.788, 0.139, 19.045], [7.88, 0.522, 21.346], [4.448, 4.465, 23.052], [7.866, 4.802, 25.142], [0.864, 6.236, 26.669], [7.991, 9.815, 23.014], [4.364, 0.993, 26.669], [6.111, 3.392, 24.655], [6.112, 8.639, 24.669], [0.826, 4.556, 23.035], [0.998, 2.245, 21.939], [0.865, 0.992, 26.67], [0.867, 3.43, 26.609], [9.545, 7.256, 20.81], [2.614, 7.383, 26.248], [6.211, 1.857, 20.792], [7.87, 6.236, 26.672], [9.614, 0.659, 24.861], [6.116, 0.664, 24.858], [2.488, 4.645, 20.954], [8.686, 10.224, 13.206], [0.874, 6.509, 19.21], [8.466, 3.027, 14.894], [9.615, 5.914, 24.854], [9.612, 8.636, 24.667], [4.364, 6.237, 26.668], [6.065, 8.249, 22.463], [7.863, 10.05, 25.154], [6.114, 2.14, 26.239], [0.822, 9.68, 23.102], [4.348, 0.379, 21.156], [6.144, 9.842, 21.158], [10.468, 4.085, 16.601], [2.615, 2.14, 26.238], [6.534, 4.263, 20.741], [2.613, 5.916, 24.854], [9.118, 8.357, 18.371], [4.276, 7.405, 22.504], [0.612, 1.753, 19.967], [7.864, 0.991, 26.674], [9.616, 7.382, 26.248], [0.864, 8.677, 26.624], [6.116, 7.385, 26.25], [7.771, 4.562, 22.956], [7.859, 8.676, 26.625], [9.74, 6.046, 14.526], [2.772, 0.005, 15.671], [10.057, 0.253, 11.119], [5.348, 8.509, 18.597], [4.36, 9.929, 23.022], [3.817, 1.492, 18.019], [2.167, 8.215, 15.15], [8.067, 5.6, 18.915], [6.942, 2.813, 19.279], [10.367, 3.27, 14.847], [6.043, 0.698, 14.733], [6.393, 7.217, 20.702], [6.8, 9.139, 17.58], [6.407, 9.471, 12.832], [7.6, 6.408, 17.333], [9.475, 5.343, 11.782], [7.338, 9.737, 14.603], [9.559, 4.67, 21.128], [6.979, 4.732, 13.59], [0.994, 9.902, 14.989], [0.658, 3.567, 19.115], [4.805, 8.459, 12.771], [1.096, 7.296, 22.21], [9.287, 6.829, 12.971], [9.488, 9.792, 20.918], [6.111, 5.278, 11.174], [2.815, 9.658, 20.918], [2.767, 1.645, 19.601], [10.399, 0.574, 18.568], [10.22, 2.77, 12.065], [5.684, 3.111, 14.989], [7.131, 4.747, 16.376], [7.917, 7.246, 22.742], [1.53, 4.485, 17.74], [0.404, 1.562, 15.261], [0.1, 8.28, 19.528], [4.753, 1.776, 13.88]]}, "structure_after_r2SCAN": {"cell_angstrom": [10.5, 10.5, 32.0], "elements": "O Si O O O O Si O O O Si O O O Si O O Si O Si O Si O O O Si O Si Si O Si Si O O O O Si O O O O O Si O O O O O Si Si Si Si O O O O O O O O Si O O Si Si Si O O Si O Si O O Hf O Hf Hf Hf Hf O Hf O Hf Hf O O Hf O Hf O Hf O Hf O O Hf O O O Hf O Hf O O O O O O O O O O Hf O O O O O O O O O O O Hf Hf Hf O Hf O O Hf O O O O Hf O Hf O Hf O O O O O Te O Te O O Te Te O O O O Te O Te O O Te O Te O Te O O O O O O O O O Te O Te Te", "tags": "010100001001101001000101011101000010001111011110110101011011111010010011112211221221121212112222111112212221122121222111122212211112121112222121111111111111111111111111111111111111", "positions_angstrom": [[2.121, 7.28, 5.326], [6.379, 9.297, 9.937], [10.264, 1.556, 8.061], [4.223, 8.627, 17.329], [2.691, 8.242, 7.816], [8.355, 8.876, 6.881], [4.831, 10.38, 6.21], [0.05, 10.174, 6.1], [7.887, 1.446, 11.274], [6.27, 8.581, 8.449], [0.687, 0.964, 6.837], [4.228, 0.081, 12.508], [1.258, 2.149, 9.981], [10.127, 7.461, 5.697], [1.798, 7.65, 11.402], [0.096, 8.623, 8.113], [5.405, 4.219, 6.476], [5.378, 4.498, 9.953], [1.073, 3.748, 7.666], [0.381, 2.865, 8.82], [3.674, 9.359, 5.631], [10.558, 4.165, 11.32], [3.021, 3.514, 5.803], [7.947, 9.373, 10.506], [0.8, 4.905, 5.342], [3.784, 8.94, 15.841], [4.251, 4.76, 12.91], [7.18, 3.878, 14.989], [0.868, 6.426, 5.91], [2.79, 2.963, 17.045], [1.425, 3.586, 6.091], [3.498, 0.993, 8.432], [4.831, 1.484, 5.736], [4.603, 10.494, 7.802], [5.956, 0.405, 10.019], [6.742, 6.724, 6.719], [9.913, 8.779, 6.651], [4.023, 2.496, 8.035], [3.354, 0.679, 9.995], [0.644, 7.537, 12.534], [1.902, 1.064, 12.17], [5.076, 8.912, 14.846], [6.857, 8.356, 6.963], [3.811, 4.33, 10.397], [1.605, 4.494, 11.759], [10.12, 3.977, 9.75], [5.972, 6.852, 13.251], [1.055, 6.288, 7.529], [3.146, 5.008, 11.703], [5.816, 5.34, 12.743], [1.317, 7.613, 8.419], [8.603, -0.006, 11.507], [0.813, 2.128, 5.688], [2.37, 9.139, 11.329], [2.126, 0.716, 7.58], [5.409, 2.819, 18.424], [5.604, 2.294, 12.168], [6.137, 9.443, 5.967], [6.14, 3.052, 9.798], [1.234, 7.223, 9.961], [3.017, 0.113, 11.462], [3.017, 6.624, 11.683], [5.998, 6.564, 17.849], [5.452, 5.758, 7.089], [6.375, 1.769, 10.795], [3.242, 7.932, 6.298], [4.287, 6.706, 6.483], [5.351, 8.412, 10.801], [4.372, 2.923, 6.492], [5.309, 5.519, 8.696], [0.605, 1.493, 11.326], [10.705, 9.364, 16.221], [8.192, 2.068, 22.745], [1.277, 5.687, 21.115], [3.023, 3.439, 24.58], [4.774, 4.853, 25.066], [6.445, 3.377, 22.449], [9.908, 3.32, 22.422], [4.773, 10.1, 25.08], [6.528, 5.965, 24.786], [8.217, 6.003, 20.994], [10.022, 3.435, 24.584], [1.273, 4.85, 25.066], [3.042, 3.458, 22.45], [9.508, 2.254, 20.63], [3.023, 0.713, 24.784], [10.131, 8.729, 22.491], [4.772, 8.726, 26.551], [3.135, 8.56, 22.528], [8.269, 3.478, 26.539], [9.039, 10.236, 17.686], [7.97, 0.933, 18.937], [10.024, 2.184, 26.168], [3.022, 8.687, 24.596], [4.77, 3.481, 26.537], [1.274, 10.099, 25.08], [4.518, 2.115, 22.155], [8.368, 0.269, 15.878], [5.152, 0.162, 19.052], [8.256, 0.645, 21.292], [4.827, 4.498, 22.968], [8.275, 4.851, 25.069], [1.273, 6.285, 26.597], [8.407, 9.85, 22.906], [4.774, 1.042, 26.596], [6.52, 3.441, 24.582], [6.521, 8.688, 24.596], [1.219, 4.617, 22.952], [1.284, 2.27, 21.95], [1.274, 1.041, 26.598], [1.276, 3.479, 26.537], [9.964, 7.53, 20.71], [3.024, 7.432, 26.175], [6.575, 1.958, 20.761], [8.279, 6.285, 26.6], [10.023, 0.708, 24.788], [6.525, 0.713, 24.786], [2.889, 4.643, 20.891], [8.825, 10.192, 13.12], [1.323, 6.525, 19.157], [8.505, 2.924, 14.844], [10.025, 5.963, 24.782], [10.022, 8.684, 24.595], [4.773, 6.286, 26.595], [6.51, 8.365, 22.42], [8.272, 10.098, 25.082], [6.524, 2.189, 26.167], [1.273, 9.74, 23.028], [4.705, 0.416, 21.103], [6.544, 9.935, 21.117], [10.474, 3.596, 16.694], [3.024, 2.189, 26.165], [6.922, 4.362, 20.631], [3.022, 5.965, 24.781], [9.608, 8.324, 18.241], [4.77, 7.438, 22.342], [0.805, 1.423, 20.103], [8.274, 1.04, 26.601], [10.025, 7.431, 26.175], [1.274, 8.726, 26.551], [6.525, 7.434, 26.177], [8.144, 4.635, 22.851], [8.269, 8.725, 26.553], [9.83, 6.003, 14.577], [3.0, -0.041, 15.706], [10.151, 0.239, 11.026], [5.67, 8.268, 18.82], [4.781, 9.945, 22.961], [4.094, 1.412, 18.06], [2.51, 8.151, 15.152], [8.486, 5.663, 18.781], [7.213, 2.853, 19.191], [10.41, 3.14, 14.849], [6.394, 0.786, 14.484], [6.87, 7.42, 20.416], [7.171, 8.89, 17.866], [6.555, 9.386, 12.784], [7.819, 6.437, 17.265], [9.56, 5.302, 11.856], [7.518, 9.709, 14.538], [9.957, 4.85, 21.061], [7.03, 4.643, 13.554], [1.33, 9.795, 14.874], [0.948, 3.339, 19.196], [4.934, 8.446, 12.798], [1.533, 7.341, 22.156], [9.416, 6.798, 13.03], [10.123, 10.226, 20.943], [6.145, 5.26, 11.161], [3.183, 9.664, 20.89], [3.03, 1.56, 19.622], [10.691, 0.554, 18.408], [10.305, 2.718, 12.05], [5.741, 3.098, 15.034], [7.305, 4.772, 16.317], [8.281, 7.297, 22.572], [1.583, 4.192, 17.711], [0.5, 1.412, 14.93], [0.601, 8.262, 19.342], [4.926, 1.753, 13.884]]}, "run_times": ["melt and quench of 2 cells with the learned potential PET-MAD, 64 runs (180 atoms): 2,871 to 10,060 s each on 4 vCPUs (AMD EPYC, Intel Xeon).", "r²SCAN relaxation, 128 runs (180 atoms): 181 to 1,734 s each on 16 vCPUs (AMD EPYC, Intel Xeon).", "HSE06 single point, 4 runs (180 atoms): 1,315 to 2,470 s each on 16 vCPUs (Intel Xeon)."]}